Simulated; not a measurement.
{"material": "I4₁/amd HfSiO₄(110) on Fm-3m NbN(100)", "what": "A dielectric film's permittivity, and the inverse capacitance of its ideal interface, calculated in r²SCAN+rVV10", "check_against_measurements": "The interface capacitance from this method failed its check against measurements, so it is only an ideal, abrupt interface's and shouldn't be taken for a real device's. On six measured capacitors it did worse than guessing, being about 60 m²/F too low for two of amorphous Al₂O₃, for which sapphire stood in, and from 7 too low to 9 too high for the others. The permittivities were far better than guessing, but also missed the bars that were set beforehand: the static one through a few crystals with soft modes, and the electronic one narrowly.", "cell": {"method": "Both lattices are from r²SCAN+rVV10 in VASP, and the electrode is strained to fit the film. This is the pair's smallest fit, whose faces needn't be those that would grow. The learned potential PET-MAD, with D3's dispersion, relaxed 32 placings and chose the endings and how the two lie. r²SCAN+rVV10 in our DFT code then relaxed the stack to 0.01 eV/Å, within any symmetry that it nearly had, and with the electrode's last 3 Å held where that potential left it. The DFT runs have no spin. It wasn't searched for unstable modes, and nothing tests whether the two would react.", "film": {"bulk_lattice_lengths_A": [6.557, 6.557, 5.963], "atoms": 120, "thickness_between_outer_atoms_A": 22.7, "plane_at_the_interface_before_relaxing": "4 O"}, "electrode": {"bulk_lattice_lengths_A": [4.404, 4.404, 4.404], "atoms": 60, "thickness_between_outer_atoms_A": 10.1, "plane_at_the_interface_before_relaxing": "6 Nb and 6 N", "strain_in_the_plane": "−0.8% and −4.3%"}, "shortest_distance_across": "2.12 Å, from the electrode's N to the film's Hf"}, "definitions": "The permittivity is along the film's normal. For a film of thickness t, 1/C per area is t/(ε ε₀) plus this one interface's inverse capacitance, and a capacitor's other interface adds its own. t counts from where the film would begin if all its atoms had the density of its middle, and each Å by which that plane is moved into the film adds 11.29/ε m²/F. A negative value only means that the film acts thinner than t. The added oxide thickness is the same quantity in Å of SiO₂. The electrode's imperfect screening is included. A small part of that, the Fermi level's rise within its bands, was worked out from its levels outside the program. Here t counts from 0.93 Å above the electrode's highest atom. Our DFT code's own output counts t from the input's dielectric_boundary, midway between the two sides, and lacks that small part, so it prints another value.", "with_relaxed_ions": {"method": "r²SCAN+rVV10, on 5×3 k-points with 0.15 eV of Gaussian smearing. A charged sheet over the film draws in 3×10¹² electrons per cm², and the values come from a straight line through the potential's change in the film. The ions relax in its field, at 0 K, with the film free along its normal and in shear but clamped in its plane. Constant forces cancel those that the first relaxation left.", "program": "Our DFT code (PAW, 500 eV)", "known_error": "The permittivity was a median of 4% from measurements at room temperature, on 39 crystals, but four of the five measured above 30 came out 18 to 110% too high. The inverse capacitance failed its check, and in trials on about 40 stacks a thicker film, a tighter relaxation or an electrode's finer k-mesh moved it by up to 0.8 m²/F, but for one that then fell into another structure.", "errors_from_the_lines_bend_and_any_leak_alone": {"permittivity": 0.008, "inverse_capacitance_m2_per_F": 0.009}, "static_permittivity": 11.4, "inverse_interface_capacitance_m2_per_F": -0.4, "added_oxide_thickness_A": -0.1}, "with_frozen_ions": {"method": "r²SCAN+rVV10, on 5×3 k-points with 0.15 eV of Gaussian smearing. A charged sheet over the film draws in 3×10¹² electrons per cm², and the values come from a straight line through the potential's change in the film. The ions are frozen.", "program": "Our DFT code (PAW, 500 eV)", "known_error": "The permittivity was 5% too high on average, against 36 measured crystals. This inverse capacitance wasn't compared with measurements. A k-mesh twice as fine moved it by up to 0.3 m²/F on ten electrodes. VASP repeated it within 0.5 on five of the six stacks that had a value in both codes.", "errors_from_the_lines_bend_and_any_leak_alone": {"permittivity": 0.005, "inverse_capacitance_m2_per_F": 0.05}, "electronic_permittivity": 3.67, "inverse_interface_capacitance_m2_per_F": -1.7, "added_oxide_thickness_A": -0.6}, "bulk_crystal": {"method": "The dielectric response of the film's bulk crystal in r²SCAN+rVV10, along the film's normal, at 0 K and in a fixed cell", "program": "our DFT code", "known_error": "Against measurements, the electronic value was 5% too high on average (41 crystals). The static one was a median of 5% off (43), but up to 60% too high where a mode is soft, and over three times too high in rutile.", "pressure_at_this_lattice_GPa": 0.7, "static_permittivity": 11.4, "electronic_permittivity": 3.66}, "structure": {"about": "As relaxed above. The first 120 atoms are the film's.", "cell_in_the_plane_A": [[3.225, 5.015], [-7.8, 5.015]], "symbols": "O O Hf Si O O O O Hf Si O O O O Hf Si O O O O Hf Si O O O O Hf Si O O O O Hf Si O O O O Hf Si O O O O Hf Si O O O O Hf Si O O O O Hf Si O O O O Hf Si O O O O Hf Si O O O O Hf Si O O O O Hf Si O O O O Hf Si O O O O Hf Si O O O O Hf Si O O O O Hf Si O O O O Hf Si O O O O Hf Si O O Nb N Nb N Nb N Nb N Nb N Nb N Nb N Nb N Nb N Nb N Nb N Nb N Nb N Nb N Nb N Nb N Nb N Nb N Nb N Nb N Nb N Nb N Nb N Nb N Nb N Nb N Nb N Nb N Nb N Nb N", "positions_A": "0.27 3.59 40.00; -4.86 6.45 40.00; -3.44 7.53 38.96; -5.05 5.02 39.22; -0.89 4.71 38.26; -3.71 5.33 38.26; -4.88 7.96 37.57; 0.28 2.08 37.57; -2.30 5.02 36.75; 1.60 2.51 36.72; 1.46 3.87 35.87; -6.06 6.16 35.87; -3.31 6.16 35.28; -1.29 3.88 35.28; -5.05 5.02 34.41; -3.44 7.53 34.42; -4.74 7.09 33.56; 0.15 2.95 33.56; -6.51 5.46 32.95; 1.91 4.58 32.95; 1.60 2.51 32.09; -2.30 5.02 32.09; -0.15 1.37 31.23; -4.45 8.67 31.23; 0.60 3.65 30.63; -5.20 6.39 30.63; -3.44 7.53 29.77; -5.06 5.02 29.77; -0.84 4.58 28.91; -3.75 5.46 28.91; -4.90 7.97 28.30; 0.30 2.07 28.30; -2.30 5.02 27.45; 1.60 2.51 27.44; 1.46 3.88 26.58; -6.06 6.16 26.58; -3.30 6.16 25.98; -1.30 3.88 25.98; -5.05 5.02 25.12; -3.44 7.53 25.12; -4.74 7.09 24.26; 0.14 2.95 24.26; -6.51 5.46 23.66; 1.91 4.58 23.66; 1.60 2.51 22.81; -2.30 5.02 22.79; -0.15 1.37 21.95; -4.45 8.67 21.95; 0.61 3.64 21.32; -5.21 6.40 21.32; -3.46 7.55 20.47; -5.06 5.03 20.47; -0.83 4.55 19.60; -3.77 5.48 19.60; -4.87 7.99 18.95; 0.28 2.05 18.95; 3.21 5.02 18.18; -6.20 7.53 18.08; 1.34 3.94 17.36; -5.93 6.10 17.36; -5.25 3.59 40.00; 0.65 6.45 40.00; -1.15 2.51 38.96; 0.46 5.02 39.22; -6.40 4.71 38.26; 1.80 5.33 38.26; -2.59 2.94 37.57; -2.01 7.10 37.57; -0.01 0.00 36.75; -3.91 2.51 36.72; -4.05 3.87 35.87; -0.55 6.16 35.87; -1.02 1.15 35.28; -3.58 8.89 35.28; 0.46 5.02 34.41; -1.15 2.51 34.42; -2.46 2.07 33.56; -2.14 7.96 33.56; -1.00 5.46 32.95; -3.60 4.58 32.95; -3.91 2.51 32.09; 3.21 5.02 32.09; -2.44 6.39 31.23; -2.16 3.65 31.23; -4.92 3.65 30.63; 0.32 6.39 30.63; -1.15 2.51 29.77; 0.46 5.02 29.77; -6.36 4.58 28.91; 1.76 5.46 28.91; -2.61 2.95 28.31; -1.99 7.09 28.31; 3.21 5.02 27.44; -3.91 2.51 27.45; -4.05 3.88 26.59; -0.55 6.16 26.59; -1.02 1.14 25.98; -3.58 8.89 25.98; 0.45 5.02 25.12; -1.16 2.51 25.12; -2.46 2.07 24.26; -2.14 7.97 24.26; -1.00 5.46 23.65; -3.60 4.58 23.65; -0.69 7.53 22.79; 3.21 5.02 22.81; -2.44 6.39 21.93; -2.15 3.65 21.93; -4.91 3.67 21.34; 0.31 6.37 21.34; -1.14 2.49 20.47; 0.47 5.01 20.47; -6.35 4.55 19.62; 1.76 5.48 19.62; -2.59 2.89 19.01; -2.01 7.15 19.01; -2.30 5.02 18.23; -3.91 2.51 18.13; -3.82 3.89 17.26; -0.77 6.15 17.26; -4.09 7.94 6.30; -1.99 8.36 6.00; -1.99 8.36 8.23; -4.09 7.94 8.45; -4.08 7.86 10.78; -1.99 8.37 10.50; -5.15 3.31 12.82; -4.07 7.96 12.95; -4.13 8.10 15.04; -5.22 3.33 15.08; -1.49 6.27 6.30; 0.61 6.69 6.00; 0.61 6.69 8.23; -1.49 6.27 8.45; -1.49 6.28 10.84; 0.62 6.68 10.50; 0.56 6.73 12.82; -1.53 6.22 13.08; -1.57 6.13 15.25; 0.63 6.71 15.08; 1.11 4.60 6.30; 3.21 5.02 6.00; 3.21 5.02 8.23; 1.11 4.60 8.45; 1.03 4.57 10.80; -4.59 10.03 10.68; -0.01 0.00 13.07; 1.12 4.63 13.00; 1.27 4.61 15.19; -0.01 0.00 16.06; -5.70 5.44 6.30; -3.60 5.85 6.00; -3.60 5.85 8.23; -5.70 5.44 8.45; -5.63 5.47 10.80; -3.54 5.82 10.44; -3.66 5.87 12.78; -5.72 5.41 13.00; -5.87 5.43 15.19; -3.73 5.93 14.99; -3.10 3.76 6.30; -1.00 4.18 6.00; -1.00 4.18 8.23; -3.10 3.76 8.45; -3.11 3.76 10.84; -1.05 4.22 10.44; -0.94 4.17 12.78; -3.06 3.81 13.08; -3.03 3.91 15.25; -0.87 4.10 14.99; -0.50 2.09 6.30; 1.60 2.51 6.00; 1.60 2.51 8.23; -0.50 2.09 8.45; -0.52 2.17 10.78; 1.60 2.51 10.50; 1.60 2.51 12.81; -0.53 2.07 12.95; -0.47 1.93 15.04; 1.60 2.51 15.04"}, "run_times": ["structure search with the learned potential PET-MAD and D3 (180 atoms): 382 s on 16 vCPUs (Intel Xeon).", "r²SCAN+rVV10 relaxation of the stack in our DFT code (180 atoms): 766 s on 16 vCPUs (AMD EPYC).", "r²SCAN+rVV10 gating of the stack with frozen ions in our DFT code (180 atoms): 897 s on 16 vCPUs (AMD EPYC).", "r²SCAN+rVV10 gating of the stack with relaxed ions in our DFT code (180 atoms): 1,552 s on 32 vCPUs (AMD EPYC).", "r²SCAN+rVV10 dielectric response of the bulk crystal in our DFT code (12 atoms): 65 s on 16 vCPUs (AMD EPYC)."]}